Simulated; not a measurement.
{"formula": "Ni2SbTe2", "space_group": "P6_3/mmc", "property": "orbital make-up of the electronic states", "method": {"name": "r²SCAN+rVV10, with Löwdin's projections of the states", "program": "our DFT code", "known_error": "In our tests on 61 crystals, our DFT code and VASP agreed within 0.05 eV on a centre and 1 point on a share nine times in ten, but another choice of orbitals often changes a share by 10 to 60% of itself, and typically moves a centre by 0.1 eV, or by 0.3 for an early metal's d and 0.7 for a metal's p."}, "notes": ["Our DFT code projects the states on free atoms' orbitals, made orthogonal by Löwdin's method, and our own script averages over energy, so counts and shares are approximate.", "A shell's centre is the mean energy of the middle 80% of its filled states, over all its element's atoms, and its marks are the means around their 10% and 90% points. Its count includes its share of the bonds, so a formally empty shell has one too.", "Energies are from the Fermi level, and states are counted down to −12 eV, or −17 for Sb 5s, Sb 5p, Te 5s and Te 5p. A shell may have gaps between its marks, so its centre is a mean and needn't be a level. Weight in a distant band can pull a mark far out, and the centre too.", "Densities of states are of both spins, and are converged to about 5%, except beside narrow peaks and in dips. Those at the Fermi level are averaged over about 0.1 eV, so beside a steep edge they take in its tail.", "The rest of the states lies in shells that aren't named, such as most elements' outer s, or in no orbital, as between the atoms. Most metals' empty p shells aren't projected on, so their neighbours' counts and shares take in part of that weight.", "These states are calculated without spin–orbit coupling, which would split Sb 5p and Te 5p."], "structure": {"cell": {"a": 3.89, "c": 15.898}, "sites": [["Ni", "4e", 0, 0, 0.1675], ["Sb", "2c", "1/3", "2/3", 0.25], ["Te", "4f", "1/3", "2/3", 0.5914]], "relaxed_in": "r²SCAN+rVV10", "starting_structure": "a measured one from the Crystallography Open Database"}, "values": {"filled_shells": {"Ni 3d": {"electrons_per_atom": 8.9, "centre_eV": -2.31, "lower_mark_eV": -3.9, "upper_mark_eV": -1.1}, "Sb 5s": {"electrons_per_atom": 1.7, "centre_eV": -9.97, "lower_mark_eV": -12.4, "upper_mark_eV": -4.5}, "Sb 5p": {"electrons_per_atom": 3.3, "centre_eV": -4.28, "lower_mark_eV": null, "upper_mark_eV": -1.4}, "Te 5s": {"electrons_per_atom": 1.9, "centre_eV": -11.6, "lower_mark_eV": -12.9, "upper_mark_eV": -7.1}, "Te 5p": {"electrons_per_atom": 4.2, "centre_eV": -3.37, "lower_mark_eV": -6.0, "upper_mark_eV": -0.8}}, "states_at_the_fermi_level_per_eV_per_atom": 0.43, "mean_states_per_eV_per_atom_in_ranges_from_the_fermi_level": {"−1.5 to 0 eV": 0.73, "−0.3 to 0 eV": 0.46, "0 to 0.3 eV": 0.42, "0 to 1.5 eV": 0.38}, "shares_at_the_fermi_level_percent": {"Te 5p": 47, "Ni 3d": 38, "Sb 5p": 8, "Sb 5s": 2, "Te 5s": 1, "the rest": 5}, "states_at_the_fermi_level_per_eV_per_atom_of_its_element": {"Ni 3d": 0.41, "Sb 5s": 0.044, "Sb 5p": 0.16, "Te 5s": 0.012, "Te 5p": 0.5}}, "ground_state": {"method": "r²SCAN+rVV10", "program": "our DFT code", "energy_above_hull_meV_per_atom": 0, "magnetic_order": "none"}, "notes_on_the_results": {"notes": ["Part of Sb 5p lies far down, among the s bands, which pull its lower mark down to −7.6 eV, so that isn't given as a value.", "Within 1.5 eV of the Fermi level the density of states, per eV and atom and averaged over about 0.1 eV, is highest (1.36) at the lower end of that range. Within 1.5 eV of the Fermi level it is lowest (0.22) at +1.30 eV."]}, "run_times": {"this_property": ["Our DFT code, r²SCAN+rVV10 single point with density of states (10 atoms, 363 k-points, 2,000-point k-mesh for the density of states): 18 s on 16 vCPUs (AMD EPYC)."]}}